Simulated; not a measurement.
{"material": "amorphous SiO₂/largely crystalline HfO₂ with an oxide layer of 50% B and 50% Ca, at 10.9×10¹⁴ cations/cm²", "family": "thinner and thicker dipole layers between amorphous silica and largely crystalline hafnia", "design": {"dopant": "B", "codopant": "Ca", "share": 50, "cations": 12}, "added_cations_1e14_per_cm2": {"B": 5.44, "Ca": 5.44}, "method": "Learned potentials made this structure. NEP89 quenched the two films, and PET-MAD relaxed them, and then, with every mass set to 25 u, melted the middle of the stack at 5000 K, held it at 3200 K for 4.5 ps, cooled it to 1400 K in 9 ps and then to 100 K, and relaxed it. r²SCAN at 500 eV (PAW, Γ point, dipole correction) then relaxed it for up to 12 steps, towards 0.12 eV/Å. Atoms tagged 0 stayed where the potentials put them, and those tagged 2 moved as one body. The undoped stacks' and crystalline oxides' values were calculated beforehand in the DFT code, with the same PAW files. A threshold shift is the vacuum step of a blank, which is the same stack with a layer of HfO₂, less this stack's. The blank's layer has as many cations as this one. What HSE06 adds to the blank is taken from a blank with eight. No cell was tested for whether bonds still join the silica to the hafnia.", "check_against_measurements": "At this dose the method failed its check. With La, Al and Y, mean shifts from the blank were 0.37 V off, where predicting no shift gives 0.29, though the three came out in the measured order. From the stack with no layer, which wasn't the check's zero, they were 0.20 V off. The measured values were interpolated or scaled from other doses, and the other elements and quantities are unchecked at this one. No measured shift was compared for B. No measured shift was compared for Ca.", "limits": "There is no silicon channel, gate metal or fixed charge, and the layer was put at the interface by hand. The potentials have no explicit long-range electrostatics. PET-MAD's energies favour large dipoles more than r²SCAN's do, so it probably exaggerates differences between layers. The slab's free faces can set its gap. The melt's height is fixed by an assumed volume for each oxide, which the added thickness mostly repeats.", "note": "This is one small glass. Its step scatters from glass to glass by 0.6 to 1.2 V, depending on the layer, so only the mean of many is a prediction. A state's shares are as the DFT code divides it among the atoms, and another division would give other shares.", "zero_of_the_shifts": "The blank only adds HfO₂ to HfO₂, which should shift nothing, yet its vacuum step lies 0.41 ± 0.05 V from that of the stack with no layer, for an unknown cause. So the zero of these shifts is unsure by about that much, and those from the blank were mostly more negative than the measured ones.", "threshold_shift_of_all_cells_V": {"mean": -0.853, "standard_error": 0.074, "cells": 128, "mean_from_the_stack_with_no_layer": -0.443}, "r2SCAN": {"vacuum_step_hafnia_less_silica_eV": 0.214, "slab_gap_eV": 3.837, "highest_filled_state_shares": {"O": 0.96, "Si": 0.0, "Hf": 0.04, "Ca": 0.0, "B": 0.0}, "lowest_empty_state_shares": {"O": 0.67, "Si": 0.27, "Hf": 0.02, "Ca": 0.03, "B": 0.01}, "threshold_shift_V": -2.073, "largest_force_left_eV_per_angstrom": 0.092, "dopants": {"B": {"effective_coordination_number": 2.96, "oxygen_bond_angstrom": 1.375, "share_of_its_oxygens_on_Si": 0.0, "share_of_its_oxygens_on_Hf": 0.88}, "Ca": {"effective_coordination_number": 5.33, "oxygen_bond_angstrom": 2.372, "share_of_its_oxygens_on_Si": 0.21, "share_of_its_oxygens_on_Hf": 0.76}}, "Si_O_Si_bridges": 46, "oxygens_on_one_Si": 4, "O_O_bonds": 0}, "structure_from_the_learned_potentials": {"cell_angstrom": [10.5, 10.5, 30.0], "elements": "O Si O O O O Si O O O Si O O Si O O Si Si Si O O Si O O O Si Si O Si O O O Si O O Si Si O O Si O Si O Si O O O O Si Si O O Si O O Si O O Si O O O O O O O Si O O O Si O O O Hf O O O O O Hf O O Hf O O Hf O O O Hf O O O Hf O O O Hf O Hf O O O O O O O O O O O Hf O O Hf Hf Hf O O Hf O O Hf Hf Hf Hf Hf Hf Hf O O O Hf Hf Hf O O O O O O Hf O O O O Ca O B B O O Ca B B O O O Ca O Ca B Ca B Ca O O O O O", "tags": "010010001011001101110100101100110100100110001000000100100001011101101111112212221112112212212112212111222112122222112122222121222111111121111212111111111111111111111111111", "positions_angstrom": [[7.891, 5.193, 6.556], [9.365, 1.734, 10.617], [6.822, 0.282, 8.286], [1.609, 0.13, 8.237], [1.783, 2.088, 10.441], [0.536, 1.276, 6.115], [8.693, 3.921, 7.22], [8.406, 7.182, 8.257], [4.556, 0.856, 12.765], [0.491, 7.145, 8.15], [8.878, 4.632, 10.334], [7.802, 1.735, 10.135], [2.058, 3.404, 5.606], [9.74, 7.282, 9.196], [9.651, 6.088, 10.354], [7.101, 8.831, 10.07], [4.563, 2.6, 8.495], [2.372, 7.923, 11.684], [2.011, 5.049, 13.205], [7.336, 4.749, 10.843], [5.439, 8.671, 7.989], [10.009, 9.305, 11.397], [3.94, 5.146, 5.468], [1.858, 6.798, 5.877], [2.708, 7.41, 10.175], [4.308, 0.776, 6.166], [6.004, 5.624, 11.251], [4.233, 3.549, 17.181], [6.03, 9.64, 9.14], [7.02, 7.79, 6.083], [6.208, 9.455, 12.452], [7.493, 9.335, 17.297], [7.302, 1.797, 8.552], [9.89, 8.742, 9.876], [4.41, 7.724, 5.722], [0.564, 7.515, 6.553], [7.208, 8.48, 11.649], [9.622, 7.086, 5.926], [4.414, 2.258, 5.417], [2.713, 3.45, 10.624], [9.771, 0.439, 11.537], [1.221, 1.483, 9.039], [6.127, 2.892, 8.592], [3.434, 6.524, 6.203], [2.609, 3.905, 12.164], [3.928, 3.719, 7.54], [5.436, 10.142, 5.809], [4.317, 1.161, 7.758], [8.194, 6.815, 6.677], [3.628, 3.622, 5.951], [8.135, 2.38, 7.268], [8.702, 4.996, 15.437], [0.884, 2.815, 6.535], [3.536, 6.479, 7.813], [10.121, 1.416, 9.23], [1.424, 10.497, 6.615], [8.848, 4.271, 8.781], [2.868, 0.084, 5.878], [5.616, 8.594, 6.373], [9.555, 3.314, 11.115], [0.703, 9.109, 6.296], [6.589, 7.005, 11.916], [2.538, 4.827, 9.758], [4.948, 10.205, 10.25], [10.112, 3.799, 6.447], [4.127, 2.807, 10.066], [3.444, 6.155, 9.404], [1.507, 2.741, 8.052], [4.97, 5.96, 10.019], [8.738, 8.625, 12.178], [4.766, 10.036, 11.899], [0.987, 8.784, 11.868], [5.54, 0.454, 18.378], [6.672, 5.921, 20.827], [10.089, 0.616, 23.053], [8.341, 9.999, 22.766], [10.318, 1.214, 20.863], [6.589, 9.677, 24.578], [8.34, 7.276, 22.574], [8.337, 2.026, 22.567], [0.439, 3.352, 20.849], [7.703, 2.646, 13.962], [10.001, 7.21, 18.537], [4.838, 8.53, 24.155], [5.339, 7.102, 18.212], [10.253, 3.448, 19.096], [1.338, 8.532, 24.159], [1.338, 4.753, 22.769], [2.944, 5.068, 14.571], [4.838, 10.0, 22.764], [8.338, 3.277, 24.153], [4.441, 2.436, 19.451], [8.339, 4.751, 22.767], [1.505, 0.633, 18.443], [8.812, 7.159, 20.384], [3.09, 1.984, 24.522], [3.093, 7.236, 24.531], [5.044, 8.554, 15.355], [6.588, 5.865, 23.058], [10.172, 5.575, 20.958], [9.456, 8.642, 17.317], [6.541, 0.5, 20.898], [4.836, 4.752, 22.767], [6.585, 7.237, 24.526], [6.588, 1.985, 24.52], [4.414, 9.159, 20.038], [3.656, 6.099, 20.358], [4.835, 7.277, 22.571], [7.718, 1.846, 18.567], [4.836, 2.026, 22.567], [10.085, 1.983, 24.525], [1.338, 10.001, 22.766], [3.088, 0.616, 23.052], [1.335, 7.279, 22.576], [9.484, 10.1, 18.712], [7.446, 10.416, 19.157], [8.34, 8.529, 24.157], [2.529, 3.946, 16.218], [3.087, 9.678, 24.579], [1.335, 2.028, 22.569], [4.837, 3.277, 24.152], [10.09, 9.676, 24.582], [10.086, 7.234, 24.535], [0.887, 10.162, 20.287], [10.088, 5.867, 23.06], [3.691, 4.366, 19.188], [1.337, 3.279, 24.155], [6.59, 0.614, 23.051], [3.087, 5.867, 23.059], [5.913, 2.433, 17.948], [6.278, 1.943, 15.862], [2.733, 0.46, 20.976], [7.27, 8.401, 19.94], [6.263, 7.837, 16.67], [5.22, 7.46, 20.171], [4.616, 0.628, 20.305], [6.588, 4.425, 24.58], [2.241, 3.71, 20.341], [0.328, 9.331, 16.045], [1.868, 10.456, 14.562], [0.509, 3.616, 16.227], [10.088, 4.424, 24.583], [9.794, 3.404, 14.618], [3.086, 4.425, 24.582], [6.518, 6.136, 15.394], [8.065, 5.598, 19.02], [2.253, 5.073, 17.898], [1.479, 6.89, 19.914], [1.845, 8.882, 18.831], [6.926, 5.196, 19.613], [7.878, 6.035, 15.61], [8.358, 7.192, 16.247], [6.005, 4.336, 19.091], [5.93, 2.709, 12.538], [1.548, 9.834, 15.753], [1.658, 1.379, 14.588], [2.367, 6.586, 12.637], [0.522, 1.888, 14.096], [10.299, 8.524, 20.775], [4.785, 6.634, 13.99], [0.483, 4.742, 13.532], [4.364, 0.281, 15.213], [2.013, 9.947, 18.014], [9.953, 1.728, 17.833], [7.513, 2.213, 15.281], [9.848, 5.071, 17.683], [8.703, 2.186, 15.973], [2.657, 2.079, 15.222], [5.282, 4.872, 12.453], [2.556, 9.847, 16.71], [3.64, 8.843, 12.178]]}, "structure_after_r2SCAN": {"cell_angstrom": [10.5, 10.5, 30.0], "elements": "O Si O O O O Si O O O Si O O Si O O Si Si Si O O Si O O O Si Si O Si O O O Si O O Si Si O O Si O Si O Si O O O O Si Si O O Si O O Si O O Si O O O O O O O Si O O O Si O O O Hf O O O O O Hf O O Hf O O Hf O O O Hf O O O Hf O O O Hf O Hf O O O O O O O O O O O Hf O O Hf Hf Hf O O Hf O O Hf Hf Hf Hf Hf Hf Hf O O O Hf Hf Hf O O O O O O Hf O O O O Ca O B B O O Ca B B O O O Ca O Ca B Ca B Ca O O O O O", "tags": "010010001011001101110100101100110100100110001000000100100001011101101111112212221112112212212112212111222112122222112122222121222111111121111212111111111111111111111111111", "positions_angstrom": [[7.891, 5.193, 6.556], [9.344, 1.748, 10.62], [6.822, 0.282, 8.286], [1.609, 0.13, 8.237], [1.781, 2.095, 10.432], [0.536, 1.276, 6.115], [8.693, 3.921, 7.22], [8.406, 7.182, 8.257], [4.458, 0.839, 12.77], [0.491, 7.145, 8.15], [8.882, 4.654, 10.329], [7.818, 1.743, 10.097], [2.058, 3.404, 5.606], [9.74, 7.282, 9.196], [9.701, 6.088, 10.338], [7.088, 8.823, 10.068], [4.563, 2.6, 8.495], [2.368, 7.994, 11.579], [1.922, 5.129, 13.024], [7.357, 4.872, 10.789], [5.439, 8.671, 7.989], [9.98, 9.319, 11.371], [3.94, 5.146, 5.468], [1.858, 6.798, 5.877], [2.708, 7.482, 10.077], [4.308, 0.776, 6.166], [5.997, 5.641, 11.221], [4.184, 3.655, 16.737], [6.03, 9.64, 9.14], [7.02, 7.79, 6.083], [6.214, 9.52, 12.437], [7.301, 9.247, 16.828], [7.302, 1.797, 8.552], [9.856, 8.754, 9.849], [4.41, 7.724, 5.722], [0.564, 7.515, 6.553], [7.183, 8.498, 11.655], [9.622, 7.086, 5.926], [4.414, 2.258, 5.417], [2.7, 3.464, 10.574], [9.731, 0.438, 11.522], [1.221, 1.483, 9.039], [6.127, 2.892, 8.592], [3.434, 6.524, 6.203], [2.588, 3.928, 12.108], [3.928, 3.719, 7.54], [5.436, 10.142, 5.809], [4.317, 1.161, 7.758], [8.194, 6.815, 6.677], [3.628, 3.622, 5.951], [8.135, 2.38, 7.268], [8.582, 4.888, 15.119], [0.884, 2.815, 6.535], [3.536, 6.479, 7.813], [10.129, 1.431, 9.24], [1.424, 10.497, 6.615], [8.848, 4.271, 8.781], [2.868, 0.084, 5.878], [5.616, 8.594, 6.373], [9.547, 3.334, 11.12], [0.703, 9.109, 6.296], [6.512, 7.045, 11.925], [2.523, 4.861, 9.734], [4.94, 10.221, 10.228], [10.112, 3.799, 6.447], [4.095, 2.815, 10.033], [3.443, 6.181, 9.394], [1.507, 2.741, 8.052], [4.965, 5.991, 9.988], [8.728, 8.608, 12.156], [4.765, 10.071, 11.876], [0.986, 8.832, 11.784], [5.393, 0.562, 17.767], [6.6, 5.979, 20.314], [10.009, 0.648, 22.509], [8.262, 10.032, 22.222], [10.255, 1.245, 20.296], [6.51, 9.71, 24.034], [8.26, 7.308, 22.03], [8.257, 2.058, 22.023], [0.372, 3.377, 20.361], [7.689, 2.713, 13.523], [9.898, 7.303, 17.996], [4.758, 8.562, 23.611], [5.115, 6.863, 17.916], [10.147, 3.488, 18.631], [1.258, 8.564, 23.615], [1.258, 4.785, 22.225], [2.832, 5.134, 14.39], [4.758, 10.033, 22.219], [8.258, 3.309, 23.609], [4.383, 2.531, 18.985], [8.259, 4.783, 22.222], [1.402, 0.598, 17.909], [8.704, 7.242, 19.875], [3.01, 2.017, 23.978], [3.013, 7.268, 23.987], [4.946, 8.423, 15.188], [6.509, 5.897, 22.513], [10.055, 5.645, 20.404], [9.306, 8.659, 16.748], [6.441, 0.529, 20.331], [4.756, 4.784, 22.223], [6.505, 7.269, 23.982], [6.508, 2.017, 23.976], [4.354, 9.225, 19.4], [3.491, 6.144, 20.043], [4.755, 7.309, 22.027], [7.631, 1.867, 18.041], [4.756, 2.058, 22.022], [10.005, 2.016, 23.981], [1.258, 10.034, 22.222], [3.008, 0.648, 22.507], [1.255, 7.311, 22.032], [9.324, 10.101, 18.141], [7.309, 10.432, 18.584], [8.26, 8.561, 23.613], [2.397, 3.939, 15.928], [3.007, 9.71, 24.035], [1.255, 2.061, 22.025], [4.757, 3.309, 23.608], [10.01, 9.708, 24.038], [10.006, 7.266, 23.991], [0.828, 10.181, 19.801], [10.008, 5.899, 22.516], [3.652, 4.486, 18.781], [1.257, 3.311, 23.611], [6.51, 0.646, 22.507], [3.007, 5.899, 22.515], [5.848, 2.557, 17.494], [6.246, 2.076, 15.363], [2.662, 0.482, 20.436], [7.11, 8.44, 19.447], [6.154, 7.618, 16.435], [5.089, 7.54, 19.806], [4.522, 0.694, 19.759], [6.508, 4.457, 24.036], [2.168, 3.738, 19.829], [0.183, 9.352, 15.472], [1.773, 10.546, 14.108], [0.392, 3.562, 15.854], [10.008, 4.456, 24.038], [9.745, 3.394, 14.184], [3.006, 4.457, 24.038], [6.368, 5.95, 15.148], [7.913, 5.761, 18.425], [2.148, 5.141, 17.526], [1.35, 6.902, 19.457], [1.775, 8.859, 18.377], [6.836, 5.295, 19.094], [7.753, 5.935, 15.245], [8.242, 7.163, 15.706], [5.974, 4.354, 18.64], [5.377, 2.87, 13.246], [1.41, 9.857, 15.238], [1.707, 1.465, 14.153], [2.351, 6.636, 12.484], [0.646, 2.077, 13.595], [10.179, 8.586, 20.262], [4.62, 6.695, 13.768], [0.37, 4.908, 13.256], [4.36, 0.146, 15.214], [1.896, 9.889, 17.521], [9.873, 1.743, 17.393], [7.534, 2.19, 14.802], [9.792, 5.128, 17.255], [8.717, 1.969, 15.44], [2.704, 2.094, 14.873], [5.218, 4.91, 12.388], [2.408, 9.755, 16.212], [3.662, 8.838, 12.118]]}, "run_times": ["melt and quench of 2 cells with the learned potential PET-MAD, 64 runs (171 atoms): 2,069 to 6,524 s each on 4 vCPUs (AMD EPYC, Intel Xeon).", "r²SCAN relaxation, 128 runs (171 atoms): 123 to 849 s each on 16 vCPUs (AMD EPYC, Intel Xeon).", "HSE06 single point, 4 runs (171 atoms): 473 to 707 s each on 16 vCPUs (AMD EPYC)."]}